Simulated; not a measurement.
{"formula": "TlTm(SO4)2", "space_group": "C2/m", "property": "orbital make-up of the electronic states", "method": {"name": "r²SCAN, with Löwdin's projections of the states", "program": "our DFT code", "known_error": "In our tests on 61 crystals, our DFT code and VASP agreed within 0.05 eV on a centre and 1 point on a share nine times in ten, but another choice of orbitals often changes a share by 10 to 60% of itself, and typically moves a centre by 0.1 eV, or by 0.3 for an early metal's d and 0.7 for a metal's p."}, "notes": ["Our DFT code projects the states on free atoms' orbitals, made orthogonal by Löwdin's method, and our own script averages over energy, so counts and shares are approximate.", "A shell's centre is the mean energy of the middle 80% of its filled states, over all its element's atoms, and its marks are the means around their 10% and 90% points. Its count includes its share of the bonds, so a formally empty shell has one too.", "What a shell has below the lowest energy that is counted, as in the 2s bands of N, O and F, is left out, so its count can be short.", "Energies are from the valence-band top, and states are counted down to −12 eV, or −17 for Tl 6s. A shell may have gaps between its marks, so its centre is a mean and needn't be a level. Weight in a distant band can pull a mark far out, and the centre too.", "The shares of the highest filled and the lowest empty state are means over any states that are degenerate with them. Those within 0.3 eV can differ, since a flatter band nearby can outweigh that state.", "The rest of the states lies in shells that aren't named, such as most elements' outer s, or in no orbital, as between the atoms. Most metals' empty p shells aren't projected on, so their neighbours' counts and shares take in part of that weight.", "The d shell of Tm is wide enough to take in part of the neighbours' states, so its weight in the filled states can be too high.", "These states are calculated without spin–orbit coupling, which would split Tl 6p.", "The remaining notes are on the crystal's structure and ground state.", "Tm is calculated as trivalent, with its 4f electrons held in the core, so their moment and levels are left out. Its PAW file is pslibrary's, regenerated with an added f projector that was set by agreement with VASP.", "Tm's empty 4f level may really lie below the conduction band, and narrow the gap.", "The gap in r²SCAN is usually too narrow, unless a real 4f level lies inside it.", "With spin–orbit coupling a gap in r²SCAN is usually too narrow, so it needn't be nearer the real one than the gap without.", "The ground state's values with spin–orbit coupling are our DFT code's without it, plus the changes that VASP finds in r²SCAN, since our DFT code can't add it with our PAW files that hold 4f electrons in the core."], "caution": "The crystal's structure or ground state is in some doubt; see the notes after the results.", "structure": {"cell": {"a": 8.885, "b": 5.429, "c": 8.307, "beta": 93.07}, "sites": [["Tl", "2a", 0, 0, 0], ["Tm", "2c", 0, 0, 0.5], ["S", "4i", 0.3614, 0, 0.7158], ["O", "4i", 0.231, 0, 0.5968], ["O", "4i", 0.3162, 0, 0.8806], ["O", "8j", 0.0457, 0.2784, 0.316]], "relaxed_in": "r²SCAN", "starting_structure": "a calculated one from the Alexandria database"}, "values": {"filled_shells": {"Tl 6s": {"electrons_per_atom": 2.0, "centre_eV": -1.7, "lower_mark_eV": -3.7, "upper_mark_eV": -0.3}, "Tl 6p": {"electrons_per_atom": 0.4, "centre_eV": -3.19, "lower_mark_eV": -7.3, "upper_mark_eV": -1.1}, "Tm 5d": {"electrons_per_atom": 1.2, "centre_eV": -4.23, "lower_mark_eV": -8.5, "upper_mark_eV": -0.7}, "S 3p": {"electrons_per_atom": 1.2, "centre_eV": -5.99, "lower_mark_eV": -6.8, "upper_mark_eV": -3.7}, "O 2p": {"electrons_per_atom": 4.9, "centre_eV": -2.65, "lower_mark_eV": -6.7, "upper_mark_eV": -0.3}}, "shares_within_0.3_eV_of_the_valence_band_top_percent": {"O 2p": 93, "Tl 6s": 5, "the rest": 1}, "shares_within_0.3_eV_of_the_conduction_band_bottom_percent": {"Tl 6p": 78, "O 2p": 3, "Tm 5d": 2, "S 3p": 1, "the rest": 15}, "shares_of_the_highest_filled_state_percent": {"O 2p": 83, "Tl 6s": 15, "the rest": 1}, "shares_of_the_lowest_empty_state_percent": {"Tl 6p": 66, "Tm 5d": 3, "S 3p": 3, "O 2p": 1, "the rest": 27}}, "ground_state": {"method": "r²SCAN", "program": "our DFT code", "energy_above_hull_meV_per_atom": 0, "magnetic_order_without_4f_moments": "none"}, "notes_on_the_results": {"notes": ["The remaining notes are on the crystal's structure and ground state.", "The ground state's band edges weren't searched for again with spin–orbit coupling, so its gap with that may be too wide."]}, "run_times": {"this_property": ["Our DFT code, r²SCAN single point with density of states (12 atoms, 108 k-points, 1,008-point k-mesh for the density of states): 10 s on 16 vCPUs (AMD EPYC)."]}}